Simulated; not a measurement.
{"formula": "GaAl14Si", "space_group": "Amm2", "property": "relaxed structure and formation energy", "method": {"name": "r²SCAN", "program": "dft", "known_error": "On alloys and other crystals with few anions or none in our tests, it missed measured formation enthalpies by 0.05 eV per atom and volumes by 1.5% on average. Its competing phases and elements may have used any of our builds. Put on one zero, their energies agreed within 0.13 meV per atom in nine of ten, but about one magnetic run in fifty ended in another state."}, "notes": ["A learned potential took the relaxation's first steps, and DFT finished it. No distortion of lower symmetry was looked for, except any that an order of spins or orbitals brings, so the crystal may be unstable against one.", "The hull is built from a list of measured and predicted phases of these elements, in the same method. Most of those were relaxed by a learned potential and then loosely by DFT, which in a few left the potential's cell as it was.", "The states at the Fermi level are averaged over about 0.1 eV.", "A label such as Al1 counts that element's sites, in the structure's order.", "The formation energy is relative to α-Ga, fcc Al and diamond Si.", "Our list of phases has no other structure of this formula, so none was compared."], "structure": {"cell": {"a": 9.249, "b": 5.656, "c": 9.708}, "sites": [["Ga", "2a", 0, 0, 0], ["Al", "2b", 0.5, 0, 0.1668], ["Al", "2b", 0.5, 0, 0.6664], ["Al", "4c", 0.2472, 0, 0.3343], ["Al", "4c", 0.2509, 0, 0.8333], ["Al", "4d", 0, 0.2498, 0.751], ["Al", "4e", 0.5, 0.2506, 0.9167], ["Al", "8f", 0.2489, 0.2489, 0.5834], ["Si", "2a", 0, 0, 0.5037]], "relaxed_in": "r²SCAN", "before_relaxation": {"source": "a calculated one from the Alexandria database", "space_group": "Amm2", "cell": {"a": 9.309, "b": 5.782, "c": 9.748}, "sites": [["Ga", "2a", 0, 0, 0], ["Al", "2b", 0.5, 0, 0.1652], ["Al", "2b", 0.5, 0, 0.6648], ["Al", "4c", 0.2473, 0, 0.3328], ["Al", "4c", 0.2513, 0, 0.8324], ["Al", "4d", 0, 0.2486, 0.7512], ["Al", "4e", 0.5, 0.2497, 0.9149], ["Al", "8f", 0.2491, 0.2491, 0.5825], ["Si", "2a", 0, 0, 0.502]]}}, "values": {"formation_energy_eV_per_atom": 0.066, "energy_above_hull_meV_per_atom": 66, "cohesive_energy_eV_per_atom": 3.55, "band_gap_eV": 0.0, "states_at_fermi_level_per_eV_per_atom": 0.36, "unenhanced_sommerfeld_coefficient_mJ_per_K2_per_mol_of_atoms": 0.86, "density_g_per_cm3": 3.11, "volume_Å3_per_atom": 15.87, "magnetic_order": "none", "dimensions_of_bonding": 3, "is_polar": true, "nearest_neighbours_Å": {"Al–Si": 2.79, "Al–Al": 2.8, "Ga–Al": 2.8}, "neighbours": {"Ga": "10 Al (2 at 2.80, 6 at 2.82 and 2 at 2.83 Å) and 2 Si at 2.83 Å [anticuboctahedron]", "Al1, Al2 and Al6": "12 Al at 2.80 to 2.85 Å [anticuboctahedron]", "Al3": "11 Al at 2.80 to 2.85 Å and 1 Si at 2.82 Å [cuboctahedron]", "Al4": "11 Al (4 at 2.81, 3 at 2.82 and 4 at 2.83 Å) and 1 Ga at 2.83 Å [cuboctahedron]", "Al5": "2 Si at 2.79 and 2.83 Å, 2 Ga at 2.80 and 2.82 Å and 8 Al (2 at 2.81, 2 at 2.82 and 4 at 2.83 Å) [anticuboctahedron]", "Al7": "10 Al at 2.80 to 2.84 Å, 1 Si at 2.81 Å and 1 Ga at 2.82 Å [cuboctahedron]", "Si": "10 Al at 2.79 to 2.83 Å and 2 Ga at 2.83 Å [anticuboctahedron]"}, "lowest_mixture_of_other_formulas": [{"formula": "Al", "share_of_atoms": 0.875}, {"formula": "Ga", "share_of_atoms": 0.062}, {"formula": "Si", "share_of_atoms": 0.062}], "energy_above_that_mixture_meV_per_atom": 66}, "notes_on_the_results": {"notes": ["No moments survive from a start with parallel spins."]}, "run_times": {"relaxation_and_ground_state": ["The learned potential PET-MAD, first guess at the structure, which DFT may not use (16 atoms): 13 s on 4 vCPUs (AMD EPYC).", "r²SCAN single point, 2 runs (16 atoms): 12 s (128 k-points, light settings) and 20 s (48 k-points, spin-polarised) on 4 vCPUs (AMD EPYC).", "r²SCAN single point (16 atoms, 128 k-points, spin-polarised, light settings): 9 s on 16 vCPUs (AMD EPYC).", "r²SCAN relaxation, 2 runs (16 atoms): 13 s (180 k-points, 6 steps) and 26 s (864 k-points, 4 steps) on 16 vCPUs (AMD EPYC).", "r²SCAN single point with band energies (16 atoms, 180 k-points, bands at 154 k-points): 19 s on 16 vCPUs (AMD EPYC).", "Together these used 21 vCPU-minutes."]}}